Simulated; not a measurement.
{"formula": "Ba3SrTa2O9", "space_group": "P6_3/m", "property": "Seebeck coefficient against doping and temperature", "of": {"carriers": "holes"}, "method": {"name": "Boltzmann equation at a constant relaxation time, on r²SCAN's bands with spin–orbit coupling", "program": "The DFT code and BoltzTraP2 26.3.1", "known_error": "In our only tests with gaps over 1 eV in r²SCAN, on three oxides and TiCoSb, whose gaps reach 2.2 eV, it fell short of all 14 measured coefficients, typically by a third. Our checks add no k-points between the lines that a note describes, so a value can occasionally be off by several times what they show, above all where many bands cross near an edge, as in a supercell."}, "notes": ["Each mass is that of one parabolic band with as many holes and the same conductivity or Seebeck coefficient.", "The values without an axis are for grains of all orientations side by side.", "While one sign of carrier conducts, the coefficient depends on how the relaxation time changes with energy, and not on its length. The second set of values has scattering in proportion to the density of states, which in doped crystals missed measurements by more, nearly always falling short, and sometimes had the wrong sign.", "Doping only moves the Fermi level in the static crystal's bands, which is crude at 10²¹ per cm³. Phonon drag and polarons are left out, and whether the crystal can be so doped or so heated isn't calculated.", "The remaining notes are on the crystal's structure and ground state.", "In a wide-gap oxide of Ti, V, Nb, Ta, Mo or W, the gap in r²SCAN is typically 0 to 15% below the measured edge of absorption, by our tests."], "caution": "Some of these results are doubtful; see the notes after them.", "structure": {"cell": {"a": 6.084, "c": 15.465}, "sites": [["Ba", "2a", 0, 0, 0.25], ["Ba", "4f", "1/3", "2/3", 0.1194], ["Sr", "2b", 0, 0, 0], ["Ta", "4f", "1/3", "2/3", 0.6544], ["O", "6h", 0.4758, 0.0452, 0.25], ["O", "12i", 0.1147, 0.3551, 0.5986]], "relaxed_in": "r²SCAN", "starting_structure": "a measured one from the Crystallography Open Database"}, "values": {"net_doping_per_cm3": [1e+18, 1e+19, 1e+20, 1e+21], "seebeck_coefficient_microvolt_per_K": {"300 K": [808, 609, 410, 205], "600 K": [834, 636, 437, 236], "900 K": [859, 661, 462, 263]}, "seebeck_coefficient_with_scattering_by_density_of_states_microvolt_per_K": {"300 K": [832, 633, 434, 230], "600 K": [850, 652, 453, 251], "900 K": [870, 672, 473, 273]}, "seebeck_coefficient_by_axis_microvolt_per_K": {"a": {"300 K": [811, 613, 414, 208], "600 K": [833, 635, 436, 234], "900 K": [856, 658, 459, 259]}, "c": {"300 K": [null, null, null, null], "600 K": [null, null, null, null], "900 K": [null, null, null, null]}}, "conductivity_over_relaxation_time_1e18_per_ohm_m_s": {"300 K": [0.002, 0.02, 0.2, 2.0], "600 K": [0.0015, 0.015, 0.15, 1.5], "900 K": [0.0013, 0.013, 0.13, 1.2]}, "conductivity_over_relaxation_time_by_axis_1e18_per_ohm_m_s": {"a": {"300 K": [0.0026, 0.026, 0.26, 2.6], "600 K": [0.002, 0.02, 0.2, 2.0], "900 K": [0.0017, 0.017, 0.17, 1.6]}, "c": {"300 K": [null, null, null, null], "600 K": [null, null, null, null], "900 K": [null, null, null, null]}}, "fermi_level_below_the_valence_band_top_eV": {"300 K": [-0.2, -0.14, -0.08, -0.02], "600 K": [-0.43, -0.31, -0.19, -0.07], "900 K": [-0.67, -0.49, -0.31, -0.13]}, "conductivity_mass_in_electron_masses": {"300 K": [14, 14, 14, 14], "600 K": [18, 18, 18, 19], "900 K": [22, 22, 22, 23]}, "seebeck_mass_in_electron_masses": {"300 K": [11, 11, 11, 10], "600 K": [7.0, 7.0, 6.9, 6.5], "900 K": [5.7, 5.7, 5.6, 5.4]}, "highest_power_factor_over_relaxation_time_1e10_W_per_m_K2_s": {"300 K": 8.2, "600 K": 8.2, "900 K": 8.5}, "doping_at_that_power_factor_per_cm3": {"300 K": 1e+21, "600 K": 1e+21, "900 K": 1e+21}, "seebeck_coefficient_at_that_power_factor_microvolt_per_K": {"300 K": 205, "600 K": 236, "900 K": 263}, "gap_of_these_bands_eV": 4.62}, "ground_state": {"method": "r²SCAN", "program": "dft", "energy_above_hull_meV_per_atom": 0, "magnetic_order": "none"}, "notes_on_the_results": {"notes": ["The holes are so heavy that they may hop rather than move in bands, which the calculation assumes.", "The bands have a gap of 4.62 eV, against a gap of 4.67 eV without spin–orbit coupling.", "The sums count the calculated bands' states within 1.2 eV of the band edges, with BoltzTraP2's limit on the Fermi function's argument (fd._FD_XMAX) set to 60. For the second set, our script finds the mean squared velocity at each energy in bins of 0.005 meV, on up to eight randomly shifted k-meshes.", "BoltzTraP2 interpolated the bands from 63 k-points that symmetry leaves distinct, and misses further points near the edges by about 2 meV. The crystal's lattice planes lie up to 15.5 Å apart, so each k-point near a band edge was put on a line of 12 across the zone, at right angles to those planes. As a check, the sums were repeated with lines of half as many, and with a Fourier series that is smoother from one line to the next, each time with other random shifts. That changes the given tables of Seebeck coefficients and conductivities by 4% or less, with a coefficient's size taken as at least 86 μV/K and at most 500. Any that it changes by over 5%, or doesn't give, is null, as is an axis's coefficient wherever its conductivity is. So is any mass or power factor that rests on one, or itself changes by over 10%, or whose best doping isn't settled.", "The highest power factor is sought among the dopings of 10¹⁷ to 10²¹ per cm³ that give the coefficient the carriers' own sign, and leave the Fermi level within 0.5 eV of the gap. At 300, 600 and 900 K it is still rising at one of those limits."]}, "run_times": {"this_property": ["r²SCAN+SOC single point with band energies, 2 runs (30 atoms, 32 k-points): 40 s (bands at 16 k-points) and 54 s (bands at 27 k-points) on 16 vCPUs (Intel Xeon).", "r²SCAN+SOC single point with band energies (30 atoms, 32 k-points, bands at 50 k-points): 66 s on 16 vCPUs (Intel Xeon).", "BoltzTraP2, band interpolation and Boltzmann transport, 3 runs (30 atoms, 32 bands): from 27 s to 32 s (both of those: 63 irreducible k-points) on 4 vCPUs (AMD EPYC), summing to 87 s.", "Together these used 48 vCPU-minutes."]}}